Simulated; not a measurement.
{"series": "Knocking Ge, kicked with any ligands of its own, off Si₀.₅Ge₀.₅(100)-(2×1), with one H on each dimer atom, along the normal, after a modification (added O)", "what_changes": "the coverage, and with it the site", "about": "These values are gathered from the members' own records, and the series may have further members that aren't given here. A pair of members is compared in the methods that have both. The methods disagree on it if two put it in opposite orders, each by more than any stated margin, and it's otherwise too close to tell if one is within that margin. Signs are counted likewise. A percentage is null where the mean size is within the margin. Agreement between methods doesn't show that they're right.", "quantities": [{"quantity": "the least kick that takes it off, in eV", "methods_and_checks": ["Molecular dynamics in r²SCAN in VASP, on few k-points, with each threshold found to within 3%. Where surfaces are compared, each has one site, chosen for its few bonds to the host, and beside a foreign atom if any is. It needn't be the easiest site. A group's atoms all get the same velocity, and the threshold for a recoil of just one of them could be quite different. A sample was searched again in other functionals. Three thresholds in r²SCAN were checked against electron-beam damage. A threshold's largest part is the energy to free an atom, which was checked by 24 elements' cohesive energies, without zero-point or spin–orbit terms. In r²SCAN those are a mean of 0.36 eV (6%) off, and the differences between elements 0.51 eV (25%), of which 94% have the right sign. The three thresholds meet the marks that were set beforehand, and those differences miss theirs, of 20%. Neither check has a surface of this sort, so it's unchecked."], "members": [{"member": "none: GeH from atom 51, with 3 bonds to Ge and Si", "note": "After a weaker kick it comes back while moving fast sideways, and might then bounce off.", "r²SCAN": 8.51}, {"member": "8 in the cell, or 6.5 per nm²: GeH from atom 69, with 3 bonds to Ge, O and Si", "note": "It probably has to squeeze past another atom. Its own record lists doubts.", "r²SCAN": 13.5}, {"member": "16 in the cell, or 13.1 per nm²: GeH from atom 85, with 3 bonds to Ge and O", "note": "The search was stopped unfinished, for want of computing time. A kick of 17.42 eV took the Ge off, as GeHOSi(OH)₂. One of 15.2 eV didn't."}, {"member": "24 in the cell, or 19.6 per nm²: GeH from atom 48, with 3 bonds to O", "note": "The search was stopped unfinished, for want of computing time. A kick of 20.59 eV didn't take the Ge off. A weaker kick tears the group apart, so this doesn't show how strongly its leading atom is held. Its own record lists doubts."}]}, {"quantity": "the frozen removal energy, in eV", "methods_and_checks": ["In VASP, on few k-points. The energy to take the kicked atoms far away with every atom frozen, theirs and the slab's, as single points on the r²SCAN structure. The slab and the free atoms are each neutral, and each the lowest that a few starting spins led to. The other methods start from r²SCAN's electronic states, and only rVV10 has long-range dispersion. Nothing relaxes, so it's more than a desorption energy. It can't be measured."], "members": [{"member": "none: GeH from atom 51, with 3 bonds to Ge and Si", "r²SCAN": 6.03, "r²SCAN+rVV10": 6.19, "PBEsol": 6.09, "RPBE": 5.15, "HSE06": 6.12}, {"member": "8 in the cell, or 6.5 per nm²: GeH from atom 69, with 3 bonds to Ge, O and Si", "note": "Its own record lists doubts.", "r²SCAN": 6.87, "r²SCAN+rVV10": 7.06, "PBEsol": 6.83, "RPBE": 5.67, "HSE06": 6.99}, {"member": "16 in the cell, or 13.1 per nm²: GeH from atom 85, with 3 bonds to Ge and O", "r²SCAN": 6.74, "r²SCAN+rVV10": 6.93, "PBEsol": 6.76, "RPBE": 5.6, "HSE06": 6.86}, {"member": "24 in the cell, or 19.6 per nm²: GeH from atom 48, with 3 bonds to O", "note": "Its own record lists doubts.", "r²SCAN": 11.55, "r²SCAN+rVV10": 11.73, "PBEsol": 11.35, "RPBE": 9.87, "HSE06": 11.8}], "agreement": {"margin": 0.1, "all methods": {"on_each_member's_sign": {"agree": 4, "disagree": 0}, "on_each_pair's_order": {"agree": 5, "disagree": 0, "too_close_to_tell": 1}}, "r²SCAN+rVV10 against r²SCAN": {"on_each_member's_sign": {"agree": 4, "disagree": 0}, "on_each_pair's_order": {"agree": 6, "disagree": 0}, "mean_difference": 0.18, "mean_absolute_difference_as_percent_of_the_mean_size": 2.3, "mean_absolute_difference_in_changes_between_members_as_percent_of_their_mean_size": 0.6}, "PBEsol against r²SCAN": {"on_each_member's_sign": {"agree": 4, "disagree": 0}, "on_each_pair's_order": {"agree": 5, "disagree": 0, "too_close_to_tell": 1}, "mean_difference": -0.04, "mean_absolute_difference_as_percent_of_the_mean_size": 1.0, "mean_absolute_difference_in_changes_between_members_as_percent_of_their_mean_size": 5.0}, "RPBE against r²SCAN": {"on_each_member's_sign": {"agree": 4, "disagree": 0}, "on_each_pair's_order": {"agree": 5, "disagree": 0, "too_close_to_tell": 1}, "mean_difference": -1.23, "mean_absolute_difference_as_percent_of_the_mean_size": 15.7, "mean_absolute_difference_in_changes_between_members_as_percent_of_their_mean_size": 14.7}, "HSE06 against r²SCAN": {"on_each_member's_sign": {"agree": 4, "disagree": 0}, "on_each_pair's_order": {"agree": 6, "disagree": 0}, "mean_difference": 0.145, "mean_absolute_difference_as_percent_of_the_mean_size": 1.9, "mean_absolute_difference_in_changes_between_members_as_percent_of_their_mean_size": 2.9}}}]}